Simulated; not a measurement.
{"formula": "C5H4N2O4Zn", "space_group": "P2_1/c", "property": "band gap under pressure", "method": {"name": "r²SCAN+rVV10, from cells of slightly less and more volume with the shape and atoms relaxed, at 0 K", "program": "dft", "known_error": "In our tests of r²SCAN on nine mostly stiff crystals without moments, the gap's dE/d ln V was on average 1.0 eV from the measured one and its dE/dP 7 meV per GPa, though a soft crystal's error per GPa can be many times that."}, "notes": ["Its molecules, chains or layers are only weakly bound to one another, so the modulus, and any slope per GPa, is rough.", "The remaining notes are on the crystal's structure and ground state.", "The gap in r²SCAN+rVV10 is typically 20 to 30% too narrow, by our tests."], "structure": {"cell": {"a": 8.361, "b": 9.301, "c": 8.092, "beta": 93.36}, "sites": [["Zn", "4e", 0.123, 0.2411, 0.3766], ["C", "4e", 0.0233, 0.0185, 0.0925], ["C", "4e", 0.0856, 0.53, 0.0151], ["C", "4e", 0.4087, 0.0642, 0.8044], ["C", "4e", 0.4278, 0.5688, 0.6845], ["C", "4e", 0.4766, 0.2311, 0.4148], ["O", "4e", 0.0066, 0.0748, 0.802], ["O", "4e", 0.0883, 0.1386, 0.1214], ["O", "4e", 0.0977, 0.655, 0.0744], ["O", "4e", 0.2, 0.0485, 0.4805], ["N", "4e", 0.35, 0.3095, 0.3655], ["N", "4e", 0.3876, 0.699, 0.6141], ["H", "4e", 0.2751, 0.7432, 0.5941], ["H", "4e", 0.3297, 0.5192, 0.2564], ["H", "4e", 0.3386, 0.493, 0.7193], ["H", "4e", 0.4725, 0.1264, 0.4711]], "relaxed_in": "r²SCAN+rVV10", "starting_structure": "a measured one from the Crystallography Open Database"}, "values": {"gap_slope_with_pressure_meV_per_GPa": -110, "gap_slope_with_log_volume_eV": 3.56, "least_direct_gap_slope_with_log_volume_eV": 3.55, "hydrostatic_bulk_modulus_GPa": 32.4}, "ground_state": {"method": "r²SCAN+rVV10", "program": "dft", "energy_above_hull_meV_per_atom": 146, "band_gap_eV": 3.27, "magnetic_order": "none"}, "notes_on_the_results": {"notes": ["With 2% less and more volume (steps of 0.02 in ln V), and the shape and atoms relaxed, the pressure changes by +0.70 and −0.60 GPa, which is a bulk modulus of 32.4 GPa. Each 1% of volume changes a by 0.27%, b by 0.25% and c by 0.48%, and the angles too.", "The r²SCAN+rVV10 gap changes by −68 meV when squeezed and by +75 meV when stretched, so dE/d ln V is 3.56 eV and dE/dP is −109.9 meV per GPa.", "The gap stays direct, so the least direct gap has nearly the same slope."]}, "run_times": {"this_property": ["r²SCAN+rVV10 relaxation in a fixed cell, 9 runs (64 atoms, 72 k-points): from 19 s (1 step) to 3.4 min (8 steps) on 16 vCPUs, summing to 13 min.", "r²SCAN+rVV10 single point with band energies, 3 runs (64 atoms): from 16 s (16 k-points, bands at 51 k-points) to 22 s (3×3×3 k-mesh, bands at 44 k-points) on 16 vCPUs, summing to 59 s.", "Together these used 3.7 vCPU-hours."]}}